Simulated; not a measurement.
{"formula": "Cs3KAu2H6", "space_group": "P-3m1", "property": "Bader charges", "method": {"name": "r²SCAN+rVV10, with Bader's analysis of the density", "program": "our DFT code", "known_error": "In our tests on over 100 crystals, our DFT code's and VASP's mean charges of an element differed by 0.01 e in the median, and by about 0.3 e at most, in perchlorates, where our DFT code's match a calculation with all the electrons."}, "notes": ["A Bader charge is not an oxidation state: in a salt it's usually smaller, and in an alloy it also counts how the atoms share the space.", "Our own script averages the atoms' charges, and gives any maximum of the density on a bond between two like atoms of a non-metal or metalloid to those atoms.", "The values leave out spin–orbit coupling.", "The remaining notes are on the crystal's structure and ground state.", "The gap in r²SCAN+rVV10 is typically 20 to 30% too narrow, by our tests."], "structure": {"cell": {"a": 6.666, "c": 7.346}, "sites": [["Cs", "1a", 0, 0, 0], ["Cs", "2d", "1/3", "2/3", 0.2592], ["K", "1b", 0, 0, 0.5], ["Au", "2d", "1/3", "2/3", 0.7293], ["H", "6i", 0.1847, 0.8153, 0.7256]], "relaxed_in": "r²SCAN+rVV10", "starting_structure": "a calculated one from the Alexandria database"}, "values": {"mean_charges_e": {"Cs": 0.77, "K": 0.79, "Au": -0.35, "H": -0.4}, "mean_basin_volumes_Å3": {"Cs": 39.4, "K": 22.5, "Au": 36.4, "H": 11.5}}, "ground_state": {"method": "r²SCAN+rVV10", "program": "our DFT code", "energy_above_hull_meV_per_atom": 51, "magnetic_order": "none"}, "run_times": {"this_property": ["Our DFT code, r²SCAN+rVV10 single point with Bader charges (12 atoms, 144 k-points): 21 s on 4 vCPUs (Intel Xeon)."]}}